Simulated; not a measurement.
{"formula": "C4H8CuN4O8", "space_group": "C2/c", "property": "orbital make-up of the electronic states", "method": {"name": "r²SCAN+rVV10, with Löwdin's projections of the states", "program": "our DFT code", "known_error": "In our tests on 61 crystals, our DFT code and VASP agreed within 0.05 eV on a centre and 1 point on a share nine times in ten, but another choice of orbitals often changes a share by 10 to 60% of itself, and typically moves a centre by 0.1 eV, or by 0.3 for an early metal's d and 0.7 for a metal's p."}, "notes": ["Our DFT code projects the states on free atoms' orbitals, made orthogonal by Löwdin's method, and our own script averages over energy, so counts and shares are approximate.", "A shell's centre is the mean energy of the middle 80% of its filled states, over all its element's atoms, and its marks are the means around their 10% and 90% points. Its count includes its share of the bonds, so a formally empty shell has one too.", "What a shell has below the lowest energy that is counted, as in the 2s bands of N, O and F, is left out, so its count can be short.", "Energies are from the valence-band top, and states are counted down to −12 eV. A shell may have gaps between its marks, so its centre is a mean and needn't be a level. Weight in a distant band can pull a mark far out, and the centre too.", "The shares of the highest filled and the lowest empty state are means over any states that are degenerate with them. Those within 0.3 eV can differ, since a flatter band nearby can outweigh that state.", "The rest of the states lies in shells that aren't named, such as most elements' outer s, or in no orbital, as between the atoms. Most metals' empty p shells aren't projected on, so their neighbours' counts and shares take in part of that weight.", "The remaining notes are on the crystal's structure and ground state.", "Without a U, the gap in r²SCAN+rVV10 of a compound with moments on an open d shell can be several times too narrow.", "r²SCAN+rVV10 can choose the wrong magnetic order, or give one to a crystal that really has none."], "values": {"filled_shells": {"Cu 3d": {"electrons_per_atom": 9.2, "centre_eV": -2.18, "lower_mark_eV": -4.7, "upper_mark_eV": -0.7}, "C 2p": {"electrons_per_atom": 2.4, "centre_eV": -5.49, "lower_mark_eV": -8.8, "upper_mark_eV": -2.1}, "O 2p": {"electrons_per_atom": 4.6, "centre_eV": -3.99, "lower_mark_eV": -8.6, "upper_mark_eV": -1.2}, "N 2p": {"electrons_per_atom": 2.5, "centre_eV": -6.33, "lower_mark_eV": -8.8, "upper_mark_eV": -2.6}, "H 1s": {"electrons_per_atom": 0.5, "centre_eV": -6.91, "lower_mark_eV": -9.4, "upper_mark_eV": -3.9}}, "shares_within_0.3_eV_of_the_valence_band_top_percent": {"Cu 3d": 51, "O 2p": 43, "N 2p": 2, "the rest": 3}, "shares_within_0.3_eV_of_the_conduction_band_bottom_percent": {"Cu 3d": 64, "N 2p": 13, "O 2p": 12, "C 2p": 1, "H 1s": 1, "the rest": 8}, "shares_of_the_highest_filled_state_percent": {"Cu 3d": 49, "O 2p": 45, "N 2p": 2, "the rest": 3}, "shares_of_the_lowest_empty_state_percent": {"Cu 3d": 64, "N 2p": 13, "O 2p": 12, "H 1s": 1, "C 2p": 1, "the rest": 9}}, "structure": {"cell": {"a": 11.714, "b": 11.385, "c": 7.411, "beta": 112.22}, "sites": [["Cu", "4c", 0.25, 0.25, 0], ["C", "4e", 0, 0.0297, 0.25], ["C", "4e", 0, 0.7945, 0.25], ["C", "8f", 0.1005, 0.0333, 0.8718], ["O", "8f", 0.1307, 0.2352, 0.5043], ["O", "8f", 0.1329, 0.4165, 0.415], ["O", "8f", 0.1394, 0.3641, 0.0621], ["O", "8f", 0.1977, 0.3734, 0.7218], ["N", "8f", 0.101, 0.1509, 0.8678], ["N", "8f", 0.1537, 0.3393, 0.5477], ["H", "4e", 0, 0.1246, 0.25], ["H", "4e", 0, 0.6998, 0.25], ["H", "8f", 0.1393, 0.4452, 0.0145], ["H", "8f", 0.1395, 0.3709, 0.1948], ["H", "8f", 0.1819, 0.0094, 0.4737]], "relaxed_in": "r²SCAN+rVV10", "starting_structure": "a measured one from the Crystallography Open Database"}, "ground_state": {"method": "r²SCAN+rVV10", "program": "our DFT code", "energy_above_hull_meV_per_atom": 460, "magnetic_order": "antiferromagnetic"}, "notes_on_the_results": {"notes": ["The remaining notes are on the crystal's structure and ground state.", "Its volume ends 6% smaller than in the measured structure from which it began. The calculation leaves out thermal and zero-point expansion."]}, "run_times": {"this_property": ["Our DFT code, r²SCAN+rVV10 single point with density of states (50 atoms, 4×4×4 k-mesh, 392-point k-mesh for the density of states, spin-polarised): 4.0 min on 16 vCPUs (AMD EPYC)."]}}